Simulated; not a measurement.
{"formula": "C12H8Hg2I4N6", "space_group": "P-1", "property": "spin–orbit splittings at the band edges", "method": {"name": "r²SCAN with spin–orbit coupling", "program": "dft", "known_error": "In our tests on 11 semiconductors with no atom heavier than tellurium, r²SCAN's split-off energies were typically 5% under the measured ones (in Carrier and Wei, arXiv:cond-mat/0403409), while its gaps are usually too narrow, and its spin splittings have had only one test against measurement (Sakano et al., arXiv:1205.3005)."}, "notes": ["The bands, and so the gap, were made self-consistent with spin–orbit coupling, with no atom moved.", "The crystal has an inversion, which with time reversal keeps every level twofold, so no band's spins are split.", "Coordinates of k are in the reciprocal axes of the conventional cell.", "The remaining notes are on the crystal's structure and ground state.", "Without spin–orbit coupling, a narrow gap in r²SCAN+rVV10 of a compound of Sb, Te, Hg or Tl can be too wide as well as too narrow.", "With spin–orbit coupling a gap in r²SCAN+rVV10 is usually too narrow, so it needn't be nearer the real one than the gap without."], "values": {"r²SCAN_gap_without_the_coupling_eV": 1.19, "r²SCAN_gap_with_the_coupling_eV": 1.06, "valence_top_at": "zone-boundary point k = (0, 0, 0.5)", "conduction_bottom_at": "near k = (−0.46, 0.04, 0.08)", "valence_spin_splitting_meV": 0, "valence_spin_splitting_coefficient_α_eV_Å": 0, "conduction_spin_splitting_meV": 0, "conduction_spin_splitting_coefficient_α_eV_Å": 0}, "structure": {"cell": {"a": 7.11, "b": 7.937, "c": 9.643, "alpha": 84.15, "beta": 77.32, "gamma": 67.41}, "sites": [["Hg", "2i", 0.2485, 0.0742, 0.1573], ["C", "2i", 0.0753, 0.6727, 0.2884], ["C", "2i", 0.1194, 0.5097, 0.2236], ["C", "2i", 0.1475, 0.6668, 0.412], ["C", "2i", 0.2608, 0.4987, 0.467], ["C", "2i", 0.2941, 0.3422, 0.3963], ["C", "2i", 0.4039, 0.1599, 0.4523], ["N", "2i", 0.2248, 0.348, 0.2766], ["N", "2i", 0.3614, 0.0205, 0.4183], ["N", "2i", 0.4595, 0.857, 0.466], ["H", "2i", -0.0133, 0.8006, 0.2411], ["H", "2i", 0.0677, 0.5091, 0.1259], ["H", "2i", 0.1167, 0.7907, 0.466], ["H", "2i", 0.3183, 0.4877, 0.564], ["I", "2i", 0.1678, 0.8016, 0.8265], ["I", "2i", 0.4248, 0.253, 0.8876]], "relaxed_in": "r²SCAN+rVV10", "starting_structure": "a measured one from the Crystallography Open Database"}, "ground_state": {"method": "r²SCAN+rVV10", "program": "dft", "energy_above_hull_meV_per_atom": 293, "magnetic_order": "none"}, "notes_on_the_results": {"notes": ["Without the coupling, neither edge is a threefold level that lies clear of the other bands, so no split-off energy is given.", "The remaining notes are on the crystal's structure and ground state.", "Its volume ends 5% smaller than in the measured structure from which it began. The calculation leaves out thermal and zero-point expansion."]}, "run_times": {"this_property": ["r²SCAN single point, 2 runs (32 atoms): 13 s (24 k-points) and 20 s (90 k-points) on 16 vCPUs.", "r²SCAN single point with band energies, 2 runs (32 atoms, 24 k-points): 12 s (bands at 37 k-points) and 19 s (bands at 94 k-points) on 16 vCPUs (AMD EPYC).", "r²SCAN+SOC single point with band energies (32 atoms, 24 k-points, with a search for the band edges over many further k-points): 31 s on 16 vCPUs (AMD EPYC).", "Together these used 25 vCPU-minutes."]}}